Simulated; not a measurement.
{"formula": "Ga2CrPuO8", "space_group": "Cmmm", "property": "Bader charges", "method": {"name": "r²SCAN+U (U = 1 eV on Cr and 1 eV on Pu), with Bader's analysis of the density", "program": "our DFT code", "known_error": "In our tests on over 100 crystals, our DFT code's and VASP's mean charges of an element differed by 0.01 e in the median, and by about 0.3 e at most, in perchlorates, where our DFT code's match a calculation with all the electrons."}, "notes": ["Sites are numbered by element in the order of the structure's list, and are given only where an element's atoms differ by 0.05 e or more.", "A Bader charge is not an oxidation state: in a salt it's usually smaller, and in an alloy it also counts how the atoms share the space.", "Our own script averages the atoms' charges, and gives any maximum of the density on a bond between two like atoms of a non-metal or metalloid to those atoms.", "The values leave out spin–orbit coupling.", "The remaining notes are on the crystal's structure and ground state.", "In our tests on oxides, the gap in r²SCAN with a U missed measured ones by 0.5 eV on average, and was about as often too wide as too narrow.", "r²SCAN+U can choose the wrong magnetic order, or give one to a crystal that really has none."], "caution": "The crystal's structure or ground state is in some doubt; see the notes after the results.", "values": {"mean_charges_e": {"Ga": 2.04, "Cr": 2.11, "Pu": 2.7, "O": -1.11}, "charges_of_unlike_sites_e": {"O1": -1.14, "O2": -1.14, "O3": -1.08}, "mean_basin_volumes_Å3": {"Ga": 7.1, "Cr": 6.8, "Pu": 13.7, "O": 11.9}}, "structure": {"cell": {"a": 6.438, "b": 6.553, "c": 6.143}, "sites": [["Ga", "4k", 0, 0, 0.236], ["Cr", "2b", 0.5, 0, 0], ["Pu", "2c", 0.5, 0, 0.5], ["O", "4g", 0.2068, 0, 0], ["O", "4h", 0.1841, 0, 0.5], ["O", "8n", 0, 0.3038, 0.2337]], "relaxed_in": "r²SCAN+U (U = 1 eV on Cr and 1 eV on Pu)", "starting_structure": "a calculated one from the Alexandria database"}, "ground_state": {"method": "r²SCAN+U", "program": "our DFT code", "energy_above_hull_meV_per_atom": 137, "magnetic_order": "ferromagnetic", "kind_of_order_is_decided_in_this_method": false}, "notes_on_the_results": {"notes": ["The remaining notes are on the crystal's structure and ground state.", "The ground state's moments on plutonium are the spins alone, without the orbital moments that spin–orbit coupling brings. The real moments on plutonium, and their order, may be quite different, or they may vanish.", "The magnetic order is undecided, since the lowest states are too close to rank with confidence.", "The gap depends on the order: in r²SCAN+U and on the same k-points, another state, with opposed spins and no net moment, has a gap that is 0.45 eV wider."]}, "run_times": {"this_property": ["Our DFT code, r²SCAN+U single point with Bader charges (12 atoms, 320 k-points, spin-polarised): 1.7 min on 4 vCPUs (Intel Xeon)."]}}